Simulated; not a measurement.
{"formula": "In3NpBr7", "space_group": "Cm", "property": "Bader charges", "method": {"name": "r²SCAN+U (U = 1 eV on Np), with Bader's analysis of the density", "program": "our DFT code", "known_error": "In our tests on over 100 crystals, our DFT code's and VASP's mean charges of an element differed by 0.01 e in the median, and by about 0.3 e at most, in perchlorates, where our DFT code's match a calculation with all the electrons."}, "notes": ["Sites are numbered by element in the order of the structure's list, and are given only where an element's atoms differ by 0.05 e or more.", "A Bader charge is not an oxidation state: in a salt it's usually smaller, and in an alloy it also counts how the atoms share the space.", "Our own script averages the atoms' charges, and gives any maximum of the density on a bond between two like atoms of a non-metal or metalloid to those atoms.", "The values leave out spin–orbit coupling.", "The remaining notes are on the crystal's structure and ground state.", "The ground state's moments on neptunium are the spins alone, without the orbital moments that spin–orbit coupling brings. The real moments on neptunium, and their order, may be quite different, or they may vanish.", "r²SCAN+U can choose the wrong magnetic order, or give one to a crystal that really has none."], "caution": "The crystal's structure or ground state is in some doubt; see the notes after the results.", "structure": {"cell": {"a": 11.463, "b": 9.544, "c": 9.234, "beta": 128.37}, "sites": [["In", "2a", 0, 0, 0], ["In", "4b", 0.0171, 0.3007, 0.423], ["Np", "2a", 0.434, 0, 0.8654], ["Br", "2a", 0.1049, 0, 0.49], ["Br", "2a", 0.2622, 0, -0.0181], ["Br", "2a", 0.6541, 0, 0.8237], ["Br", "4b", 0.1175, 0.3134, 0.1669], ["Br", "4b", 0.3669, 0.2705, 0.685]], "relaxed_in": "r²SCAN+U (U = 1 eV on Np)", "starting_structure": "a calculated one from the Alexandria database"}, "values": {"mean_charges_e": {"In": 0.76, "Np": 2.16, "Br": -0.64}, "charges_of_unlike_sites_e": {"In1": 0.8, "In2": 0.74}, "mean_basin_volumes_Å3": {"In": 32.5, "Np": 20.1, "Br": 38.6}}, "ground_state": {"method": "r²SCAN+U", "program": "our DFT code", "energy_above_hull_meV_per_atom": 134, "magnetic_order": "antiferromagnetic"}, "notes_on_the_results": {"notes": ["The basins leave out 2% of the cell, where the density is under 0.001 electrons per bohr³.", "The remaining notes are on the crystal's structure and ground state.", "The crystal's relaxation moved far from the starting structure.", "The spins lie 7.5 Å or more apart and hardly couple, so they would be paramagnetic at all but the lowest temperatures."]}, "run_times": {"this_property": ["Our DFT code, r²SCAN+U single point with Bader charges (22 atoms, 64 k-points, spin-polarised): 87 s on 16 vCPUs (AMD EPYC)."]}}